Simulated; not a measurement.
{"formula": "BaN2", "space_group": "I4/mmm", "property": "plasma frequency and Fermi velocity", "method": {"name": "r²SCAN", "program": "The DFT code and BoltzTraP2 26.3.1", "known_error": "In our tests on 28 metals, its plasma frequencies missed the measured ones by 13% in the median and were mostly too high, most of all in the magnets Fe and FeSn, at 1.7 and 2.6 times the measured."}, "notes": ["BoltzTraP2 interpolated the bands from 432 irreducible k-points. The sums over the Fermi surface are at 300 K, without spin–orbit coupling. The plasma frequency is Drude's, unscreened. All electrons are taken to have one mean free path λ, which isn't calculated. Correlations that make electrons heavier are left out.", "These are the figures of the magnetic order that is given, and can change much with that order.", "The remaining notes are on the crystal's structure and ground state.", "r²SCAN makes azides too stable beside N₂. So an azide can seem stable though the real one would release energy by giving off N₂."], "caution": "Some of these results are doubtful; see the notes after them.", "values": {"plasma_frequency_eV": 0.63, "rms_fermi_velocity_1e5_m_per_s": 1.96, "resistivity_times_mean_free_path_1e-16_ohm_m2": 290, "lowest_plasma_frequency_eV": 0.45, "highest_plasma_frequency_eV": 0.88, "resistivity_times_mean_free_path_along_best_axis_1e-16_ohm_m2": 176, "resistivity_times_mean_free_path_along_worst_axis_1e-16_ohm_m2": 428}, "structure": {"cell": {"a": 4.103, "c": 6.65}, "sites": [["Ba", "2a", 0, 0, 0], ["N", "4e", 0, 0, 0.4065]], "relaxed_in": "r²SCAN", "starting_structure": "a calculated one from the Alexandria database"}, "ground_state": {"method": "r²SCAN", "program": "dft", "energy_above_hull_meV_per_atom": 0, "magnetic_order": "antiferromagnetic"}, "notes_on_the_results": {"notes": ["The plasma frequency is 0.45 eV in the ab plane and 0.88 along c, with a root mean square of 0.63. On their own k-mesh, these sums have 0.073 states per eV and atom at the Fermi level.", "The resistivity times λ is 428 × 10⁻¹⁶ Ω m² in the ab plane and 176 along c, with a harmonic mean of 290.", "In this method it has few carriers, whose number rests on a slight overlap of the bands, so these figures are only rough.", "The remaining notes are on the crystal's structure and ground state.", "Only some starts reach its moments, and DFT often gives such a metal moments that the real one lacks, so this one's may not be real.", "The ground state's bands, in r²SCAN, touch or overlap only slightly, and that functional can close a real gap."]}, "run_times": {"this_property": ["r²SCAN single point with band energies (6 atoms, 720 k-points, bands at 75 k-points, spin-polarised): 38 s on 4 vCPUs (Intel Xeon).", "r²SCAN single point with band energies, 4 runs (6 atoms, 720 k-points, spin-polarised): from 5 s (bands at 180 k-points) to 15 s (bands at 320 k-points) on 16 vCPUs, summing to 39 s.", "BoltzTraP2, band interpolation and Boltzmann transport, 3 runs (6 atoms, 8 bands): from 3 s (75 irreducible k-points) to 5 s (432 irreducible k-points) on 4 vCPUs (AMD EPYC), summing to 12 s.", "Together these used 14 vCPU-minutes."]}}